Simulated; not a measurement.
{"material": "amorphous SiO₂/largely crystalline HfO₂ with an oxide layer of 75% Sr and 25% Nb", "family": "dipole layers between amorphous silica and largely crystalline hafnia", "design": {"dopant": "Nb", "codopant": "Sr", "share": 75}, "added_cations_1e14_per_cm2": {"Nb": 1.81, "Sr": 5.44}, "method": "Learned potentials made this structure. NEP89 quenched the two films, and PET-MAD relaxed them, and then, with every mass set to 25 u, melted the middle of the stack at 5000 K, held it at 3200 K for 4.5 ps, cooled it to 1400 K in 9 ps and then to 100 K, and relaxed it. r²SCAN at 500 eV (PAW, Γ point, dipole correction) then relaxed it for up to 12 steps, towards 0.12 eV/Å. Atoms tagged 0 stayed where the potentials put them, and those tagged 2 moved as one body. The undoped stacks' and crystalline oxides' values were calculated beforehand in the DFT code, with the same PAW files. A threshold shift is the vacuum step of a blank, which is the same stack with a layer of HfO₂, less this stack's.", "check_against_measurements": "This method missed its check: for six elements, differences between mean shifts were 0.32 V off, where 0.25 was allowed and predicting no change gives 0.44. That supports a large change's direction, and not its size. The other quantities are unchecked. No measured shift was compared for Nb. Measured with Sr alone, in other stacks: the most negative of five caps of unknown dose (Kirsch et al., Applied Physics Letters, 2008), whose shifts were 0.25 to 0.6 V in size (Sivasubramani et al., VLSI Symposium 2007).", "limits": "There is no silicon channel, gate metal or fixed charge, and the layer was put at the interface by hand. The potentials have no explicit long-range electrostatics. PET-MAD's energies favour large dipoles more than r²SCAN's do, so it probably exaggerates differences between layers. The slab's free faces can set its gap. The melt's height is fixed by an assumed volume for each oxide, which the added thickness mostly repeats.", "note": "This is one small glass. Its step scatters from glass to glass by 0.6 to 1.2 V, depending on the layer, so only the mean of many is a prediction. A state's shares are as the DFT code divides it among the atoms, and another division would give other shares.", "zero_of_the_shifts": "The blank only adds HfO₂ to HfO₂, which should shift nothing, yet its vacuum step lies 0.26 ± 0.05 V from that of the stack with no layer, for an unknown cause. So the zero of these shifts is unsure by about that much, and those from the blank were mostly more negative than the measured ones.", "threshold_shift_of_all_cells_V": {"mean": -0.974, "standard_error": 0.083, "cells": 128, "mean_from_the_stack_with_no_layer": -0.709}, "r2SCAN": {"vacuum_step_hafnia_less_silica_eV": 1.306, "slab_gap_eV": 3.728, "highest_filled_state_shares": {"Si": 0.0, "O": 0.94, "Hf": 0.06, "Sr": 0.0, "Nb": 0.0}, "lowest_empty_state_shares": {"Si": 0.11, "O": 0.6, "Hf": 0.07, "Sr": 0.19, "Nb": 0.03}, "threshold_shift_V": -1.703, "largest_force_left_eV_per_angstrom": 0.111, "dopants": {"Nb": {"effective_coordination_number": 4.18, "oxygen_bond_angstrom": 1.91, "share_of_its_oxygens_on_Si": 0.3, "share_of_its_oxygens_on_Hf": 0.6}, "Sr": {"effective_coordination_number": 6.07, "oxygen_bond_angstrom": 2.58, "share_of_its_oxygens_on_Si": 0.67, "share_of_its_oxygens_on_Hf": 0.48}}, "Si_O_Si_bridges": 40, "oxygens_on_one_Si": 16, "O_O_bonds": 0}, "structure_from_the_learned_potentials": {"cell_angstrom": [10.5, 10.5, 30.0], "elements": "Si O O Si Si Si Si O O Si Si O Si O O O O O O Si O O Si O O O O Si O Si O Si O O O O O O Si O O O Si O Si O Si Si O Si O Si Si O O Si O O O O O O O Si O Si O O O O O O O O O O Hf O O O O O O Hf Hf O Hf Hf Hf Hf O Hf O O Hf Hf Hf O O O O O O Hf Hf O O O O O O O Hf O O Hf O O O O O Hf O Hf O O O O O O O Hf O Hf O Hf Hf O O O Hf O Hf Hf O O O O Sr Sr O O O O Sr Nb Nb O Sr O O Sr Sr", "tags": "1110011111001010100011011001101010001010101110000111001010011011011101011112112112111111121112112111212211211121221112212111221212211211211122111111111111111111111", "positions_angstrom": [[1.539, 6.644, 15.12], [4.449, 4.881, 10.364], [3.337, 6.752, 12.136], [3.596, 3.694, 6.502], [5.059, 10.08, 8.322], [8.068, 3.594, 12.371], [3.21, 5.32, 11.338], [9.548, 10.016, 12.295], [1.738, 7.893, 13.88], [2.236, 8.023, 12.334], [6.963, 6.134, 8.09], [6.933, 4.547, 8.38], [10.013, 9.202, 11.004], [4.485, 0.013, 5.112], [6.621, 3.054, 12.955], [4.47, 0.942, 7.626], [3.336, 9.217, 12.09], [0.477, 1.61, 7.769], [4.698, 9.013, 7.175], [1.615, 8.083, 6.961], [5.809, 2.467, 15.65], [10.148, 5.744, 9.258], [4.222, 6.594, 6.455], [0.27, 4.072, 11.378], [7.919, 3.676, 10.722], [10.227, 4.294, 7.112], [6.672, 10.283, 8.489], [4.634, 9.678, 11.203], [8.193, 9.623, 15.018], [5.058, 1.201, 6.109], [0.46, 3.354, 14.124], [3.952, 9.093, 5.711], [10.042, 10.238, 9.656], [4.401, 7.62, 5.175], [2.312, 8.982, 5.752], [0.42, 6.954, 6.889], [2.787, 5.649, 14.924], [8.428, 6.353, 7.387], [4.39, 3.443, 9.55], [5.656, 6.439, 7.198], [0.935, 8.358, 11.35], [4.059, 3.789, 8.05], [6.575, 9.783, 14.705], [3.325, 2.438, 10.16], [7.236, 3.301, 9.309], [4.502, 2.638, 5.658], [7.608, 0.792, 7.59], [0.862, 3.185, 7.586], [8.03, 2.126, 8.461], [7.146, 7.611, 10.904], [0.035, 6.049, 14.899], [0.733, 4.829, 10.04], [9.959, 5.845, 7.628], [2.048, 3.235, 6.486], [8.702, 8.201, 10.758], [10.395, 0.1, 8.023], [6.807, 7.034, 9.422], [1.39, 3.783, 9.013], [3.802, 5.15, 5.854], [4.251, 9.62, 9.622], [4.841, 0.7, 11.622], [8.996, 0.065, 7.161], [1.307, 1.733, 12.353], [5.872, 2.095, 14.115], [0.916, 9.347, 7.762], [0.259, 2.975, 12.568], [5.814, 2.646, 9.7], [3.075, 4.075, 12.353], [6.688, 1.162, 6.274], [1.946, 5.777, 10.447], [2.917, 7.122, 7.37], [6.938, 6.633, 12.117], [4.73, 10.164, 18.568], [0.556, 6.081, 19.24], [3.848, 10.314, 20.895], [6.911, 0.388, 24.888], [6.903, 6.043, 17.181], [2.436, 4.657, 17.584], [8.841, 6.164, 23.248], [1.476, 0.989, 20.556], [1.645, 7.48, 16.541], [10.105, 4.124, 22.506], [6.578, 0.635, 13.728], [0.322, 0.514, 18.631], [8.662, 9.343, 17.031], [7.622, 5.215, 15.495], [7.908, 3.288, 19.115], [6.095, 5.583, 20.167], [3.103, 4.231, 21.608], [5.438, 5.964, 23.757], [9.268, 7.653, 21.14], [5.743, 2.36, 21.805], [1.466, 3.862, 20.405], [3.751, 9.555, 23.716], [7.453, 10.346, 20.221], [10.498, 6.133, 21.894], [7.777, 7.742, 22.542], [9.755, 2.716, 19.679], [4.152, 2.026, 17.724], [7.339, 10.092, 18.232], [6.823, 4.965, 24.732], [10.17, 8.795, 18.232], [0.543, 7.665, 23.012], [5.671, 10.006, 23.697], [4.634, 8.598, 20.001], [6.562, 8.683, 20.876], [7.585, 2.83, 22.798], [6.446, 6.243, 21.997], [5.768, 10.257, 16.02], [3.906, 7.666, 21.542], [2.163, 2.627, 22.632], [2.02, 10.053, 18.282], [2.915, 0.699, 22.46], [6.236, 8.034, 23.868], [6.594, 1.595, 19.785], [0.805, 4.016, 18.511], [6.726, 3.813, 20.684], [6.556, 0.42, 22.08], [4.797, 4.251, 22.734], [8.115, 7.512, 16.683], [3.684, 6.695, 24.26], [3.987, 5.778, 18.028], [3.996, 2.429, 20.711], [3.26, 1.037, 19.23], [8.719, 9.421, 23.159], [10.063, 0.956, 22.603], [4.09, 5.252, 20.079], [9.075, 2.551, 24.837], [3.204, 7.616, 18.692], [2.011, 5.79, 22.225], [4.631, 1.441, 23.284], [0.386, 2.501, 21.554], [9.914, 4.122, 17.037], [8.353, 1.08, 23.718], [1.179, 8.446, 20.431], [10.393, 9.411, 21.879], [8.477, 4.207, 23.933], [9.954, 0.431, 16.831], [9.432, 10.413, 20.204], [7.591, 2.337, 17.512], [2.634, 7.823, 23.015], [1.629, 9.754, 22.764], [3.255, 2.045, 12.059], [5.946, 1.247, 17.424], [9.199, 2.339, 12.401], [6.128, 8.952, 11.206], [4.268, 2.119, 13.774], [5.614, 4.611, 18.089], [8.529, 7.204, 13.938], [3.05, 3.205, 15.757], [8.59, 2.635, 15.004], [1.479, 2.131, 18.119], [5.036, 6.587, 16.43], [5.973, 8.436, 14.148], [9.922, 0.754, 14.391], [9.306, 4.232, 15.237], [1.187, 7.768, 18.738], [5.73, 7.142, 18.873], [3.76, 8.9, 16.57], [8.734, 4.777, 13.171], [7.869, 5.337, 18.92], [5.104, 6.196, 13.967], [7.494, 0.617, 11.353]]}, "structure_after_r2SCAN": {"cell_angstrom": [10.5, 10.5, 30.0], "elements": "Si O O Si Si Si Si O O Si Si O Si O O O O O O Si O O Si O O O O Si O Si O Si O O O O O O Si O O O Si O Si O Si Si O Si O Si Si O O Si O O O O O O O Si O Si O O O O O O O O O O Hf O O O O O O Hf Hf O Hf Hf Hf Hf O Hf O O Hf Hf Hf O O O O O O Hf Hf O O O O O O O Hf O O Hf O O O O O Hf O Hf O O O O O O O Hf O Hf O Hf Hf O O O Hf O Hf Hf O O O O Sr Sr O O O O Sr Nb Nb O Sr O O Sr Sr", "tags": "1110011111001010100011011001101010001010101110000111001010011011011101011112112112111111121112112111212211211121221112212111221212211211211122111111111111111111111", "positions_angstrom": [[1.765, 6.882, 15.151], [4.565, 4.968, 10.305], [3.425, 6.868, 12.071], [3.596, 3.694, 6.502], [5.059, 10.08, 8.322], [8.244, 3.74, 12.37], [3.338, 5.429, 11.293], [9.663, 10.103, 12.294], [1.879, 8.07, 13.854], [2.347, 8.143, 12.311], [6.963, 6.134, 8.09], [6.933, 4.547, 8.38], [10.097, 9.266, 11.01], [4.485, 0.013, 5.112], [6.798, 3.201, 12.94], [4.47, 0.942, 7.626], [3.459, 9.331, 12.103], [0.477, 1.61, 7.769], [4.698, 9.013, 7.175], [1.615, 8.083, 6.961], [6.068, 2.693, 15.641], [10.217, 5.79, 9.245], [4.222, 6.594, 6.455], [0.426, 4.248, 11.402], [8.042, 3.716, 10.698], [10.227, 4.294, 7.112], [6.672, 10.283, 8.489], [4.747, 9.773, 11.201], [8.507, 9.922, 15.077], [5.058, 1.201, 6.109], [0.67, 3.578, 14.112], [3.952, 9.093, 5.711], [10.076, 10.286, 9.649], [4.401, 7.62, 5.175], [2.312, 8.982, 5.752], [0.42, 6.954, 6.889], [3.015, 5.892, 14.922], [8.428, 6.353, 7.387], [4.452, 3.503, 9.554], [5.656, 6.439, 7.198], [1.041, 8.451, 11.317], [4.059, 3.789, 8.05], [6.897, 10.002, 14.762], [3.382, 2.532, 10.207], [7.288, 3.325, 9.328], [4.502, 2.638, 5.658], [7.608, 0.792, 7.59], [0.862, 3.185, 7.586], [8.03, 2.126, 8.461], [7.228, 7.673, 10.894], [0.271, 6.263, 14.936], [0.847, 4.913, 10.012], [9.959, 5.845, 7.628], [2.048, 3.235, 6.486], [8.788, 8.259, 10.768], [10.395, 0.1, 8.023], [6.873, 7.062, 9.415], [1.39, 3.783, 9.013], [3.802, 5.15, 5.854], [4.279, 9.66, 9.643], [4.974, 0.795, 11.615], [8.996, 0.065, 7.161], [1.458, 1.878, 12.396], [6.08, 2.263, 14.121], [0.916, 9.347, 7.762], [0.428, 3.15, 12.583], [5.863, 2.691, 9.73], [3.24, 4.201, 12.335], [6.688, 1.162, 6.274], [2.108, 5.84, 10.32], [2.917, 7.122, 7.37], [7.017, 6.714, 12.12], [5.116, 10.488, 18.604], [0.91, 6.384, 19.306], [4.244, 10.63, 20.928], [7.341, 0.742, 24.926], [7.232, 6.372, 17.203], [2.793, 4.979, 17.633], [9.271, 6.518, 23.286], [1.867, 1.332, 20.568], [1.915, 7.776, 16.532], [10.535, 4.478, 22.544], [6.791, 0.812, 13.737], [0.722, 0.829, 18.656], [9.051, 9.612, 17.08], [7.935, 5.468, 15.533], [8.277, 3.613, 19.101], [6.524, 5.928, 20.221], [3.517, 4.579, 21.667], [5.868, 6.318, 23.795], [9.693, 7.998, 21.184], [6.172, 2.722, 21.852], [1.908, 4.181, 20.415], [4.181, 9.909, 23.754], [7.864, 10.693, 20.253], [10.916, 6.489, 21.95], [8.207, 8.096, 22.579], [10.133, 3.09, 19.713], [4.538, 2.354, 17.786], [7.741, 10.416, 18.255], [7.253, 5.319, 24.769], [10.531, 9.082, 18.308], [0.973, 8.019, 23.05], [6.101, 10.36, 23.735], [5.038, 8.92, 20.037], [6.971, 9.026, 20.883], [8.015, 3.184, 22.836], [6.897, 6.589, 22.032], [6.068, 10.481, 16.057], [4.358, 7.99, 21.586], [2.593, 2.981, 22.67], [2.41, 10.35, 18.322], [3.345, 1.053, 22.498], [6.666, 8.388, 23.906], [7.006, 1.935, 19.822], [1.16, 4.336, 18.558], [7.166, 4.163, 20.706], [6.986, 0.774, 22.118], [5.227, 4.605, 22.772], [8.459, 7.81, 16.655], [4.114, 7.049, 24.297], [4.367, 6.048, 18.118], [4.408, 2.735, 20.77], [3.656, 1.372, 19.294], [9.149, 9.775, 23.197], [10.493, 1.31, 22.641], [4.519, 5.574, 20.139], [9.505, 2.905, 24.875], [3.571, 7.909, 18.73], [2.441, 6.144, 22.263], [5.061, 1.795, 23.322], [0.803, 2.862, 21.597], [10.264, 4.353, 17.042], [8.783, 1.434, 23.756], [1.597, 8.767, 20.475], [10.822, 9.775, 21.938], [8.907, 4.561, 23.97], [10.374, 0.67, 16.828], [9.838, 10.764, 20.243], [7.932, 2.624, 17.517], [3.064, 8.177, 23.053], [2.059, 10.108, 22.802], [3.408, 2.17, 12.115], [6.304, 1.52, 17.447], [9.383, 2.494, 12.409], [6.227, 9.03, 11.161], [4.466, 2.246, 13.806], [5.999, 4.903, 18.12], [8.745, 7.392, 13.941], [3.381, 3.465, 15.877], [8.857, 2.835, 15.025], [1.851, 2.451, 18.125], [5.336, 6.862, 16.463], [6.375, 8.637, 14.156], [10.225, 0.963, 14.409], [9.574, 4.435, 15.276], [1.555, 8.064, 18.798], [6.118, 7.455, 18.891], [4.064, 9.187, 16.67], [8.907, 4.944, 13.142], [8.246, 5.669, 18.901], [5.269, 6.47, 14.009], [7.635, 0.726, 11.408]]}, "run_times": ["melt and quench of 2 cells with the learned potential PET-MAD, 64 runs (163 atoms): 3,030 to 8,620 s each on 4 vCPUs (AMD EPYC, Intel Xeon).", "r²SCAN relaxation, 128 runs (163 atoms): 146 to 1,236 s each on 16 vCPUs (AMD EPYC, Intel Xeon).", "HSE06 single point, 4 runs (163 atoms): 432 to 804 s each on 16 vCPUs (AMD EPYC)."]}